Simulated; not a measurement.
{"formula": "Ti2Ni3Rh3", "space_group": "Pmmm", "property": "electric field gradients and quadrupole couplings", "method": {"name": "r²SCAN", "program": "our DFT code", "known_error": "In our tests on 74 crystals, none a known magnet or with a U, 83 quadrupole couplings lay typically 10% from the measured ones, but small ones can be far off, and in four salts with nearly degenerate d orbitals Fe's Mössbauer splittings were mostly 1.6 to 3 times too large."}, "notes": ["The gradients are for atoms at rest. Vzz is the tensor's principal value of largest size. A coupling is the size of eQVzz/h, for the isotope's tabulated quadrupole moment Q (Stone, IAEA, INDC(NDS)-0833, 2021). A site's number counts its element's sites in the structure's order.", "The gradients are those of the magnetic state, whose order, uneven filling of the orbitals or slight distortion can give a site a gradient or an asymmetry that the structure's symmetry forbids. Where it makes a site's atoms differ, the largest is given. An NQR line leaves out the hyperfine field of that order, which would split it.", "The remaining notes are on the crystal's structure and ground state.", "r²SCAN can give a metal moments that are too large, or that the real one lacks, and can choose the wrong order."], "caution": "Some of these results are doubtful; see the notes after them.", "values": {"sites": {"Ti": {"Vzz_1e21_V_per_m2": 0.58, "asymmetry": 0.66, "Vzz_axis": "along b", "isotope": "49Ti", "quadrupole_coupling_size_MHz": 3.45, "highest_NQR_line_MHz": 0.706}, "Ni1": {"Vzz_1e21_V_per_m2": 1.54, "asymmetry": 0.23, "isotope": "61Ni", "quadrupole_coupling_size_MHz": 6.05, "highest_NQR_line_MHz": 3.05}, "Ni2": {"Vzz_1e21_V_per_m2": 1.0, "asymmetry": 0.26, "isotope": "61Ni", "quadrupole_coupling_size_MHz": 3.92, "highest_NQR_line_MHz": 1.98}, "Rh1": {"Vzz_1e21_V_per_m2": -6.97, "asymmetry": 0.18}, "Rh2": {"Vzz_1e21_V_per_m2": -6.33, "asymmetry": 0.32}, "Rh3": {"Vzz_1e21_V_per_m2": -5.13, "asymmetry": 0.42}}}, "structure": {"cell": {"a": 3.736, "b": 3.808, "c": 7.198}, "sites": [["Ti", "2q", 0, 0, 0.2489], ["Ni", "1e", 0, 0.5, 0], ["Ni", "2t", 0.5, 0.5, 0.2444], ["Rh", "1b", 0.5, 0, 0], ["Rh", "1d", 0.5, 0, 0.5], ["Rh", "1g", 0, 0.5, 0.5]], "relaxed_in": "r²SCAN", "starting_structure": "a calculated one from the Alexandria database"}, "ground_state": {"method": "r²SCAN", "program": "our DFT code", "energy_above_hull_meV_per_atom": 5, "magnetic_order": "ferromagnetic"}, "notes_on_the_results": {"notes": ["The gradient at Ni1 and Ni2 is less sure than the known error says. In our repeats of gradients over 0.3 × 10²¹ V/m² that passed our other checks, our DFT code's and VASP's sizes differed by over a quarter at 17 of 48 sites of Ni and 12 of 44 of Ir, against 4% of all others.", "At Ni1, Ni2, Rh1, Rh2 and Rh3, a coarser mesh of k-points may change the gradient by up to a quarter, or by 0.04 × 10²¹ V/m² where it is small."]}, "run_times": {"this_property": ["Our DFT code, r²SCAN single point with electric field gradients, 2 runs (8 atoms, spin-polarised): 61 s (1,728 k-points) and 1.8 min (3,600 k-points) on 16 vCPUs (AMD EPYC)."]}}